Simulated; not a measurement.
{"formula": "Ba8Au3N", "space_group": "C222", "property": "orbital make-up of the electronic states", "method": {"name": "r²SCAN, with Löwdin's projections of the states", "program": "our DFT code", "known_error": "In our tests on 61 crystals, our DFT code and VASP agreed within 0.05 eV on a centre and 1 point on a share nine times in ten, but another choice of orbitals often changes a share by 10 to 60% of itself, and typically moves a centre by 0.1 eV, or by 0.3 for an early metal's d and 0.7 for a metal's p."}, "notes": ["Our DFT code projects the states on free atoms' orbitals, made orthogonal by Löwdin's method, and our own script averages over energy, so counts and shares are approximate.", "A shell's centre is the mean energy of the middle 80% of its filled states, over all its element's atoms, and its marks are the means around their 10% and 90% points. Its count includes its share of the bonds, so a formally empty shell has one too.", "What a shell has below the lowest energy that is counted, as in the 2s bands of N, O and F, is left out, so its count can be short.", "Energies are from the Fermi level, and states are counted down to −12 eV, or −17 for Ba 5p. A shell may have gaps between its marks, so its centre is a mean and needn't be a level. Weight in a distant band can pull a mark far out, and the centre too.", "Densities of states are of both spins, and are converged to about 5%, except beside narrow peaks and in dips. Those at the Fermi level are averaged over about 0.1 eV, so beside a steep edge they take in its tail.", "The rest of the states lies in shells that aren't named, such as most elements' outer s, or in no orbital, as between the atoms. Most metals' empty p shells aren't projected on, so their neighbours' counts and shares take in part of that weight.", "The empty d shell of Ba is projected on for the shares, and not for the counts.", "The d shell of Ba is wide enough to take in part of the neighbours' states, so its weight at the Fermi level can be too high.", "These states are calculated without spin–orbit coupling, which would split Au 5d and Ba 5p."], "structure": {"cell": {"a": 9.142, "b": 13.134, "c": 9.175}, "sites": [["Ba", "4g", 0, 0.2484, 0], ["Ba", "4h", 0, 0.214, 0.5], ["Ba", "8l", 0.2168, 0.0016, 0.7169], ["Au", "2a", 0, 0, 0], ["Au", "4k", 0.25, 0.25, 0.7455], ["N", "2d", 0, 0, 0.5]], "relaxed_in": "r²SCAN", "starting_structure": "a calculated one from the Alexandria database"}, "values": {"filled_shells": {"Ba 5p": {"electrons_per_atom": 6.0, "centre_eV": -14.5, "lower_mark_eV": -14.8, "upper_mark_eV": -14.2}, "Au 5d": {"electrons_per_atom": 9.8, "centre_eV": -4.9, "lower_mark_eV": -5.0, "upper_mark_eV": -4.8}, "N 2p": {"electrons_per_atom": 4.8, "centre_eV": -2.12, "lower_mark_eV": -2.2, "upper_mark_eV": -1.5}}, "states_at_the_fermi_level_per_eV_per_atom": 0.66, "mean_states_per_eV_per_atom_in_ranges_from_the_fermi_level": {"−1.5 to 0 eV": 0.56, "−0.3 to 0 eV": 0.66, "0 to 0.3 eV": 0.87, "0 to 1.5 eV": 1.33}, "shares_at_the_fermi_level_percent": {"Ba 5d": 65, "N 2p": 2, "Au 5d": 1, "the rest": 32}, "states_at_the_fermi_level_per_eV_per_atom_of_its_element": {"Ba 5d": 0.65, "Au 5d": 0.021, "N 2p": 0.17}}, "ground_state": {"method": "r²SCAN", "program": "our DFT code", "energy_above_hull_meV_per_atom": 40, "magnetic_order": "none"}, "notes_on_the_results": {"notes": ["Within 1.5 eV of the Fermi level the density of states, per eV and atom and averaged over about 0.1 eV, is highest (1.71) at +0.80 eV. Unaveraged, it is under 0.002, as in a gap or a very light band, from about −2.02 to −1.32 eV."]}, "run_times": {"this_property": ["Our DFT code, r²SCAN single point with density of states, 2 runs (12 atoms, 100 k-points, 567-point k-mesh for the density of states): 65 to 91 s each on 16 vCPUs (AMD EPYC).", "Of these, the runs added for the analysis of the shells (methods run: r²SCAN) used 17 vCPU-minutes.", "Of these, the runs added for the analysis of the Fermi level (methods run: r²SCAN) used 24 vCPU-minutes.", "A calculation may also rest on runs that weren't added for it."]}}